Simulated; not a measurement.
{"formula": "Ni7AsP2", "space_group": "I4/mmm", "property": "optical response and colour of a metal", "method": {"name": "r²SCAN", "program": "dft", "known_error": "In our tests on 21 metals, its reflectance near 633 nm missed the measured one by 4 percentage points in the median, but by 19 to 28 in copper, TiN and AuAl₂, and in an earlier test by 38 in VN."}, "notes": ["The spectrum is that of independent particles, without local fields or spin–orbit coupling. The free electrons' damping isn't calculated, but taken as 0.1 eV. The transitions between bands are smeared by 0.1 eV, and their lifetimes, which would smooth peaks and dips, are left out.", "A reflectance is a flat surface's at normal incidence, and the colour is that of its mirror reflection in daylight. They and ε are means over polarisations. The film is free-standing and has that mean ε, and the sunlight is AM1.5G. The sphere is far smaller than the wavelength, and a value for a range is a mean over photon energy.", "The lowest plasmon is taken as the first energy at which ε₁ rises through zero with an ε₂ under 2, or under 5 if that zero is sharp. The strongest peak of energy loss can lie far higher. Over 8 eV ε₁ often grazes zero, so the plasmon can be many eV wide, and another zero could have counted. Its energy hasn't been tested against measurement."], "structure": {"cell": {"a": 3.641, "c": 17.324}, "sites": [["Ni", "2a", 0, 0, 0], ["Ni", "4d", 0, 0.5, 0.25], ["Ni", "8g", 0, 0.5, 0.1008], ["As", "2b", 0, 0, 0.5], ["P", "4e", 0, 0, 0.1727]], "relaxed_in": "r²SCAN", "starting_structure": "a calculated one from the Alexandria database"}, "values": {"unscreened_plasma_energy_of_free_electrons_eV": 4.09, "least_unscreened_plasma_energy_over_polarisations_eV": 2.15, "polarisation_of_plasmon_and_onset": "across c", "lowest_plasmon_eV": 21.05, "interband_onset_eV": null, "reflectance_percent": {"450 nm": 47, "550 nm": 53, "633 nm": 56, "650 nm": 56}, "permittivity_at_633_nm": {"ε1": -3.9, "ε2": 17}, "interband_ε2": {"0.5 eV": 65, "0.75 eV": 66, "1 eV": 29, "1.25 eV": 32, "1.5 eV": 24, "2 eV": 16, "3 eV": 9.9, "5 eV": 6.0}, "plasmonic_quality_−ε1/ε2_at_633_nm": 0.23, "colour_CIELAB": {"L*": 78, "a*": -1, "b*": 7, "C*": 7}, "sunlight_absorbed_by_an_opaque_piece_percent": 40, "daylight_through_a_10_nm_film_percent": 29, "width_of_hyperbolic_range_eV": 0.04, "absorption_of_a_small_sphere_in_water_um2_per_um3": {"400 to 700 nm": 20, "700 to 1350 nm": 5.5}, "mean_interband_ε2_from_800_to_2500_nm": 43}, "ground_state": {"method": "r²SCAN", "program": "dft", "energy_above_hull_meV_per_atom": 34, "magnetic_order": "none"}, "notes_on_the_results": {"notes": ["The free electrons' plasma energy is 4.09 eV (4.8 across c and 2.1 along c). The plasmon is given for light polarised across c, where the crystal conducts best. That polarisation's ε₁ first rises through zero at 3.22 eV, but with an ε₂ of 8.8 that is too damped to count as a plasmon. The lowest zero that is sharp, or has little loss, is the plasmon at 21.05 eV.", "Up to 8 eV, the mean ε₂ of the transitions between bands has a local peak of 11 at 3.8 eV. For light polarised across c, the ε₂ of the transitions between bands is already over 1 at 0.3 eV, the lowest energy that is looked at, so no onset is given. A clear window, in which it stays under 1 just above the plasmon, is looked for only where the plasmon lies under 5 eV.", "At 633 nm, depending on the polarisation, it reflects 54% across c and 60% along c, a contrast of 6 points.", "The absorption of a small sphere of it in water has no strong, clear peak between 0.5 and 5 eV, but rises to 64 μm² per μm³ by 5 eV. The sphere's plasmon needs ε₁ near −3.5 and a small ε₂.", "From 0.3 eV, the lowest energy that is looked at, to 0.69 eV, ε₁ is negative for one polarisation and positive for another, and that is the widest of several such stretches. But to count as hyperbolic it has to be larger in size than ε₂ in both, and no such range is 0.05 eV wide. Within that stretch it comes nearest at 0.46 eV, where ε is −86 + 80i across c and 75 + 69i along c."]}, "run_times": {"this_property": ["r²SCAN single point with independent-particle optics (10 atoms, 576 k-points, 153 bands, k·p interpolation between the k-points): 1.8 min on 4 vCPUs (AMD EPYC)."]}}